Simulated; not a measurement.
{"formula": "SrTi2As2O", "space_group": "P4/mmm", "property": "magnetic moments under pressure", "method": {"name": "r²SCAN, from cells of slightly less and more volume with the shape and atoms relaxed, at 0 K", "program": "dft", "known_error": "In our tests of r²SCAN on three strongly magnetic metals, the net moment's fall with pressure was within 12% of the measured one in two of them, but three times too small in YFe₂, and in 29 crystals whose d ln m/d ln V was 1 or more, another meta-GGA found no magnetic order in half, and typically differed by a factor of two in the rest."}, "caution": "The crystal's structure or ground state is in some doubt; see the notes after the results.", "structure": {"cell": {"a": 4.015, "c": 7.127}, "sites": [["Sr", "1a", 0, 0, 0], ["Ti", "2e", 0, 0.5, 0.5], ["As", "2h", 0.5, 0.5, 0.2476], ["O", "1b", 0, 0, 0.5]], "relaxed_in": "r²SCAN", "starting_structure": "a calculated one, made by putting other elements into a structure from the Materials Project or the Crystallography Open Database and relaxing it with the learned potential PET-OMat"}, "values": {"log_moment_slope_with_log_volume": 2.65, "hydrostatic_bulk_modulus_GPa": 70.0}, "ground_state": {"method": "r²SCAN", "program": "dft", "energy_above_hull_meV_per_atom": 31, "magnetic_order": "antiferromagnetic"}, "notes_on_the_results": {"notes": ["With 2% less and more volume (steps of 0.02 in ln V), and the shape and atoms relaxed, in the same magnetic order, the pressure changes by +1.45 and −1.35 GPa, which is a bulk modulus of 70.0 GPa. Each 1% of volume changes a by 0.15% and c by 0.69%.", "The integral of the spin density's size, which is 0.24 μB per atom, changes by −6.54% when squeezed and by +4.05% when stretched, so d ln m/d ln V is 2.65.", "The remaining notes are on the crystal's structure and ground state.", "DFT often gives a metal weak moments that the real one lacks, so this one's may not be real.", "In its magnetic order, a distortion shifts atoms by up to 0.02 Å, which is averaged out in the structure that is given."]}, "run_times": {"this_property": ["r²SCAN relaxation in a fixed cell, 5 runs (24 atoms, 200 k-points, spin-polarised): from 20 s (3 steps) to 50 s (4 steps) on 16 vCPUs, summing to 3.0 min."]}}